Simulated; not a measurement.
{"formula": "Tl2NdSmS4", "space_group": "P2/m", "property": "effective masses", "method": {"name": "r²SCAN+rVV10 without spin–orbit coupling or phonons, as the bare bands' conductivity masses, averaged over each edge's carriers at 300 K", "program": "Our DFT code and BoltzTraP2 26.3.1", "known_error": "We have no test with 4f electrons in the core, and in our tests against HSE06 with spin–orbit coupling, r²SCAN's mean masses were 8% off for the electrons of 12 semiconductors and 13% off for the holes of nine, which were mostly too light."}, "notes": ["A carrier's mass is the harmonic mean over directions.", "The distance to the next band is the least at one k-point, among the states within 0.1 eV of the edge.", "Real 4f levels, which are left out, can lie within the gap, and then take the place of a band edge.", "Coordinates of k are in the reciprocal axes of the conventional cell.", "The remaining notes are on the crystal's structure and ground state.", "Nd and Sm are calculated as trivalent, with their 4f electrons held in the core, so those moments and levels are left out. Their PAW files are pslibrary's, regenerated with an added f projector that was set by agreement with VASP.", "Sm's empty 4f level may really lie below the conduction band, and narrow the gap.", "The gap in r²SCAN+rVV10 is typically 20 to 30% too narrow, by our tests.", "The ground state's values with spin–orbit coupling are our DFT code's without it, plus the changes that VASP finds in r²SCAN, since our DFT code can't add it with our PAW files that hold 4f electrons in the core."], "values": {"electron_mass_mₑ": 0.95, "electron_masses_by_direction_mₑ": {"along a": 0.62, "along b": 0.72, "normal to the ab plane": 6.4}, "electron_density_of_states_mass_mₑ": 1.6, "effective_density_of_conduction_states_at_300_K_per_cm3": 5.2e+19, "conduction_bottom_at": "zone-boundary point k = (0.5, 0.5, −0.5)", "distance_to_the_next_conduction_band_eV": 0.03, "hole_mass_mₑ": 0.36, "hole_masses_by_direction_mₑ": {"normal to the ab plane": 0.22, "along b": 0.51, "along a": 0.51}, "hole_density_of_states_mass_mₑ": 0.37, "effective_density_of_valence_states_at_300_K_per_cm3": 5.7e+18, "valence_top_at": "zone-boundary point k = (0, 0, 0.5)", "distance_to_the_next_valence_band_eV": 0.65}, "structure": {"cell": {"a": 7.124, "b": 4.113, "c": 7.805, "beta": 107.71}, "sites": [["Tl", "1a", 0, 0, 0], ["Tl", "1e", 0.5, 0.5, 0], ["Nd", "1f", 0, 0.5, 0.5], ["Sm", "1g", 0.5, 0, 0.5], ["S", "2m", 0.2388, 0, 0.7067], ["S", "2n", 0.2681, 0.5, 0.2947]], "relaxed_in": "r²SCAN+rVV10", "starting_structure": "a calculated one from the Alexandria database"}, "ground_state": {"method": "r²SCAN+rVV10", "program": "our DFT code", "energy_above_hull_meV_per_atom": 1, "magnetic_order_without_4f_moments": "none"}, "run_times": {"this_property": ["Our DFT code, r²SCAN+rVV10 single point with band energies, 5 runs (8 atoms, 48 k-points): from 6 s (bands at 75 k-points) to 16 s (bands at 320 k-points) on 16 vCPUs (Intel Xeon), summing to 50 s.", "BoltzTraP2, band interpolation and Boltzmann transport (8 atoms, 5 bands, 575 irreducible k-points): 6 s on 4 vCPUs (AMD EPYC).", "Together these used 14 vCPU-minutes."]}}